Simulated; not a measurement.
{"formula": "SrSn(PO4)2", "space_group": "C2/c", "property": "point defect", "of": {"defect": "interstitial Sn"}, "method": {"name": "DD-RSH-CAM supercell at one k-point, with the atoms held where r²SCAN left them after a search in PBEsol, and corrected for its size", "program": "VASP 6.6.1, with our DFT code for the band gap and the permittivities, and pydefect 0.10.1 for the correction"}, "notes": ["Charges from +4 to 0 were calculated, in a supercell of 96 atoms whose images lie 9.7 Å apart. There, at one mean-value k-point, away from Γ, VASP relaxed 21 defect structures with PBEsol, and then, with r²SCAN, the best at each charge that the defect held. A relaxation stops, often at its first step in the second functional, once it is predicted to gain under 4 meV more in the first or 8 meV in the second, and that gain is counted. One that runs out of steps may have up to 50 meV left. The size correction (after Kumagai and Oba) uses a static permittivity of 6.5 to 9.5 by axis.", "Only its likeliest places were calculated, so a lower one may have been missed. Only the nearest neighbours are listed, so longer bonds may be left out.", "The remaining notes are on the crystal's structure and ground state.", "The gap in r²SCAN is typically 20 to 30% too narrow, by our tests."], "caution": "Some of these results are doubtful; see the notes after them.", "structure": {"cell": {"a": 16.746, "b": 5.24, "c": 8.133, "beta": 115.98}, "sites": [["Sr", "4e", 0, 0.6796, 0.25], ["Sn", "4c", 0.25, 0.25, 0], ["P", "8f", 0.1416, 0.2383, 0.258], ["O", "8f", 0.0513, 0.2801, 0.1012], ["O", "8f", 0.1416, 0.0197, 0.8544], ["O", "8f", 0.1584, 0.459, 0.3983], ["O", "8f", 0.2209, 0.2297, 0.2127]], "relaxed_in": "r²SCAN", "starting_structure": "a measured one from the Crystallography Open Database"}, "values": {"host_band_gap_eV": 8.39, "stable_charges": [4, 2, 0], "further_charges_may_be_stable": true, "transition_levels": [{"charges": "+4/+2", "above_valence_band_eV": 2.45, "below_conduction_band_eV": 5.93}, {"charges": "+2/0", "above_valence_band_eV": 5.44, "below_conduction_band_eV": 2.95}]}, "ground_state": {"method": "r²SCAN", "program": "our DFT code", "energy_above_hull_meV_per_atom": 0, "magnetic_order": "none"}, "notes_on_the_results": {"notes": ["VASP then ran DD-RSH-CAM on five of the defect's structures and on the perfect cell, with the atoms held. Those are the states that were stable in r²SCAN or might become so, and the hybrid hasn't tested any other charge. The valence-band top is the perfect cell's highest level, moved by r²SCAN's step from its k-point to the true top, and the gap of 8.4 eV is DD-RSH-CAM's by our DFT code. These values leave out spin–orbit coupling, which hardly changes the ground state's gap. DD-RSH-CAM's share of exact exchange falls from 100% at short range to 36% at long range, which is the inverse of the crystal's electronic permittivity, and is half way between at 0.3 Å.", "As the Fermi level rises through the gap, the defect's charge goes from +4 to +2, then 0. (+4/+2) lies 2.45 eV above the valence-band top and 5.93 eV below the conduction-band bottom. It takes more than one electron at once (negative U), and there the charge +3 lies 0.16 eV higher. (+2/0) lies 5.44 eV above the valence-band top and 2.95 eV below the conduction-band bottom. It takes more than one electron at once (negative U), and there the charge +1 lies 0.31 eV higher. No negative state was found to be stable in the gap.", "Counting from the valence-band top, the study from r²SCAN's energies, in HSE06's gap of 5.8 eV, has (+4/+2) at 0.86 eV; (+2/0) at 3.69 eV. That puts (+4/+2) 4.97 eV and (+2/0) 2.14 eV below HSE06's conduction-band bottom.", "At a charge of +2, it has 4 O at 2.15 to 2.48 Å. At a charge of 0, it has 4 O at 2.16 to 2.58 Å, and 2 O atoms have moved 1.2 to 1.4 Å off their sites. At a charge of +4, it has 6 O at 2.05 to 2.25 Å.", "At a charge of 0, DD-RSH-CAM leaves a force of 0.9 eV/Å, net of any in the perfect cell, on an atom, so that state might gain up to some tenths of an eV by relaxing.", "At a charge of +4 at least one starting structure didn't settle, or rearranged the whole cell, and is left out. No run was made at a negative charge, since the search stops where PBEsol shows no level of the defect's own for more electrons, so such a state isn't ruled out.", "In the study in r²SCAN, the last hole at a charge of +4 is bound hardly more deeply, if at all, than one that traps itself in the perfect crystal, which gains 0.99 eV with its self-interaction avoided. So it may belong or pass to the host, and that charge may not be stable. In our tests on nine oxides of Zn, Cd or main-group metals, DD-RSH-CAM's gap was always wider than the measured one, by 0.7 eV on average. So this gap may be too wide, and levels may lie nearer one edge or both than is given."], "on_the_method": {"known_error": "This sort of defect wasn't checked systematically, but donors' levels deeper than 0.1 eV were 0.4 eV from measured ones on average, and anion vacancies' 0.2 eV."}}, "run_times": {"this_property": ["Our DFT code, r²SCAN DFPT permittivity and Born charges with their ground state (24 atoms, 36 k-points, further k-points of its own for the field's response): 10 s on 16 vCPUs (AMD EPYC).", "Our DFT code, RPA@r²SCAN dielectric matrix at one q-point with its ground state (24 atoms, 3 k-points, 1,338 empty bands, 150 eV screening cutoff): 30 s on 16 vCPUs (AMD EPYC).", "Our DFT code, DD-RSH-CAM single point (24 atoms, 16 k-points): 55 s on 16 vCPUs (AMD EPYC).", "Our DFT code, r²SCAN single point (24 atoms, 36 k-points): 17 s on 4 vCPUs (AMD EPYC).", "Our DFT code, HSE06 single point (24 atoms, 16 k-points): 40 s on 16 vCPUs (AMD EPYC).", "Our DFT code, r²SCAN single point with band energies (24 atoms, 72 k-points, bands at 4 k-points): 8 s on 16 vCPUs (AMD EPYC).", "Our DFT code, r²SCAN DFPT Γ-point phonons, permittivity and Born charges with their ground state (24 atoms, 36 k-points, further k-points of its own for the field's response): 44 s on 16 vCPUs (AMD EPYC).", "pydefect, finite-size charge corrections, 22 runs: 2 to 9 s each on 4 vCPUs (Intel Xeon), summing to 70 s.", "Its runs, timed or not, include those on the perfect crystal, and the semilocal search for the defect's structures."]}}